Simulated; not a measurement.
{"material": "amorphous SiO₂/largely crystalline HfO₂ with an oxide layer of 75% Tb and 25% P", "family": "dipole layers between amorphous silica and largely crystalline hafnia", "design": {"dopant": "Tb", "codopant": "P", "share": 25}, "added_cations_1e14_per_cm2": {"P": 1.81, "Tb": 5.44}, "method": "Learned potentials made this structure. NEP89 quenched the two films, and PET-MAD relaxed them, and then, with every mass set to 25 u, melted the middle of the stack at 5000 K, held it at 3200 K for 4.5 ps, cooled it to 1400 K in 9 ps and then to 100 K, and relaxed it. r²SCAN in our DFT code at 500 eV (PAW, Γ point, dipole correction) then relaxed it for up to 12 steps, towards 0.12 eV/Å. Atoms tagged 0 stayed where the potentials put them, and those tagged 2 moved as one body. The undoped stacks' and crystalline oxides' values were calculated beforehand in our DFT code, with the same PAW files. A threshold shift is the vacuum step of a blank, which is the same stack with a layer of HfO₂, less this stack's. The learned potential is poor for open 4f shells, so it melted Y in place of Tb, and only the DFT relaxation tells the two apart. There Tb is trivalent, with its 4f electrons held in the core, so their levels are left out of the gap. In trials with P alone, no chain of bonds joined the silica to the hafnia in 3 of 16 cells. The shift of such a cell is that of two separate faces with the oxide between them, and not of a bonded gate stack.", "check_against_measurements": "This method missed its check: for six elements, differences between mean shifts were 0.32 V off, where 0.25 was allowed and predicting no change gives 0.44. That supports a large change's direction, and not its size. The other quantities are unchecked. No measured shift was compared for P. No measured shift was compared for Tb.", "limits": "There is no silicon channel, gate metal or fixed charge, and the layer was put at the interface by hand. The potentials have no explicit long-range electrostatics. PET-MAD's energies favour large dipoles more than r²SCAN's do, so it probably exaggerates differences between layers. The slab's free faces can set its gap. The melt's height is fixed by an assumed volume for each oxide, which the added thickness mostly repeats.", "note": "This is one small glass. Its step scatters from glass to glass by 0.6 to 1.2 V, depending on the layer, so only the mean of many is a prediction. A state's shares are as our DFT code divides it among the atoms, and another division would give other shares.", "caution": "Some of these results are doubtful; see the notes after them.", "zero_of_the_shifts": "The blank only adds HfO₂ to HfO₂, which should shift nothing, yet its vacuum step lies 0.26 ± 0.05 V from that of the stack with no layer, for an unknown cause. So the zero of these shifts is unsure by about that much, and those from the blank were mostly more negative than the measured ones.", "threshold_shift_of_all_cells_V": {"mean": -0.314, "standard_error": 0.079, "cells": 126, "mean_from_the_stack_with_no_layer": -0.048}, "r2SCAN": {"vacuum_step_hafnia_less_silica_eV": -2.393, "slab_gap_eV": 3.514, "highest_filled_state_shares": {"Si": 0.03, "O": 0.96, "Hf": 0.0, "Tb": 0.01, "P": 0.0}, "lowest_empty_state_shares": {"Si": 0.0, "O": 0.39, "Hf": 0.61, "Tb": 0.0, "P": 0.0}, "threshold_shift_V": 0.885, "largest_force_left_eV_per_angstrom": 0.068, "dopants": {"P": {"effective_coordination_number": 3.96, "oxygen_bond_angstrom": 1.539, "share_of_its_oxygens_on_Si": 0.25, "share_of_its_oxygens_on_Hf": 0.38}, "Tb": {"effective_coordination_number": 5.14, "oxygen_bond_angstrom": 2.267, "share_of_its_oxygens_on_Si": 0.35, "share_of_its_oxygens_on_Hf": 0.57}}, "Si_O_Si_bridges": 43, "oxygens_on_one_Si": 10, "O_O_bonds": 0}, "structure_from_the_learned_potentials": {"cell_angstrom": [10.5, 10.5, 30.0], "elements": "Si O O O O O O Si O Si O O Si O Si Si O O O O O O O Si O Si Si Si O Si O O Si O Si O O O Si Si O O O O O O Si Si O O O O O O Si Si O O O O O Si Si O O O O Si O Si O Si O Hf Hf O Hf Hf Hf O O Hf Hf O O Hf Hf O Hf O O O O O O O Hf O Hf Hf O O O Hf O O O O O O Hf O O Hf O O O Hf O O O Hf O O O Hf O Hf O O O O O O O Hf Hf O Hf Hf O O O O O Tb Tb O O O Tb Tb O O Tb O O O P O O Tb O P O O", "tags": "0001010101010001011001101010100111000001011010011110001100101100101111101222212122212212112121222111122122112211111112222221122111212121122121111111111111111111111111", "positions_angstrom": [[4.192, 7.309, 6.513], [10.113, 2.678, 7.189], [5.676, 0.878, 5.391], [4.554, 4.619, 12.357], [7.445, 2.252, 6.896], [4.08, 7.11, 12.794], [2.158, 2.069, 6.667], [5.936, 9.607, 11.432], [2.629, 6.923, 6.285], [1.67, 5.395, 14.02], [1.363, 6.406, 8.613], [2.573, 5.828, 10.905], [7.486, 5.762, 8.847], [6.693, 7.176, 8.734], [5.198, 10.013, 6.21], [8.23, 0.334, 10.024], [8.448, 8.192, 6.646], [7.844, 5.097, 10.277], [6.979, 8.716, 12.292], [10.499, 6.681, 6.246], [5.989, 3.708, 5.523], [3.204, 2.918, 10.893], [0.849, 7.808, 10.919], [3.377, 1.341, 7.463], [10.375, 1.927, 13.21], [1.363, 6.176, 6.986], [10.168, 1.724, 11.637], [5.959, 2.256, 6.273], [4.962, 10.347, 12.52], [1.162, 3.162, 7.349], [6.44, 9.789, 7.231], [9.189, 7.364, 12.27], [1.184, 6.351, 10.232], [9.252, 0.409, 11.278], [8.837, 1.728, 7.493], [5.156, 6.067, 6.153], [8.263, 9.516, 9.049], [6.666, 4.734, 7.893], [5.213, 7.354, 9.351], [9.15, 4.594, 11.176], [4.788, 8.552, 5.607], [4.026, 2.251, 13.235], [4.98, 6.11, 10.315], [4.737, 2.256, 7.373], [6.732, 0.311, 10.666], [1.644, 3.34, 8.904], [6.424, 5.077, 6.299], [4.899, 0.982, 13.669], [6.305, 1.575, 14.181], [2.124, 4.113, 13.103], [4.849, 6.788, 17.295], [8.926, 6.031, 8.164], [8.643, 1.626, 9.101], [3.774, 10.405, 6.879], [3.415, 3.444, 12.388], [7.801, 7.556, 13.056], [4.245, 7.67, 8.11], [7.83, 5.786, 5.798], [5.182, 8.688, 10.327], [1.404, 4.589, 6.662], [0.424, 9.05, 13.453], [0.268, 7.805, 12.457], [8.938, 6.659, 6.653], [8.978, 0.225, 6.881], [9.492, 3.027, 10.962], [2.813, 1.052, 8.96], [10.478, 5.364, 10.648], [2.153, 2.179, 9.929], [1.068, 1.463, 10.853], [4.018, 6.042, 11.628], [6.791, 6.391, 13.513], [8.029, 9.513, 7.439], [7.491, 1.37, 20.468], [9.498, 1.377, 24.183], [4.25, 9.21, 23.082], [0.751, 7.771, 24.606], [5.999, 1.375, 24.183], [10.457, 2.847, 14.994], [9.498, 6.626, 24.182], [4.347, 9.286, 20.997], [2.5, 8.094, 22.789], [7.748, 9.213, 23.085], [2.499, 6.623, 24.179], [2.826, 4.174, 18.587], [0.746, 5.331, 24.548], [0.749, 3.96, 23.08], [9.445, 5.425, 20.367], [7.744, 5.333, 24.555], [2.716, 10.438, 20.437], [0.784, 9.704, 20.91], [7.75, 2.525, 24.609], [10.094, 10.009, 18.666], [5.999, 2.846, 22.793], [2.663, 8.926, 19.041], [7.75, 7.775, 24.609], [4.248, 7.772, 24.608], [7.747, 3.963, 23.083], [0.461, 4.846, 14.944], [6.617, 5.642, 17.506], [6.082, 10.404, 20.44], [6.069, 4.986, 15.714], [2.499, 2.843, 22.788], [4.247, 2.522, 24.607], [4.576, 7.9, 18.938], [7.744, 0.084, 24.557], [9.487, 0.124, 22.598], [5.767, 9.421, 18.759], [5.828, 4.006, 18.843], [0.751, 2.522, 24.607], [2.494, 0.119, 22.597], [2.491, 5.174, 20.342], [0.391, 3.438, 17.046], [8.489, 3.137, 15.152], [4.041, 2.619, 18.818], [9.984, 1.019, 15.938], [0.543, 7.723, 16.964], [2.263, 1.523, 19.308], [0.749, 9.21, 23.081], [9.498, 8.098, 22.794], [5.994, 0.123, 22.597], [0.746, 0.081, 24.55], [4.249, 3.961, 23.08], [2.495, 5.369, 22.596], [7.84, 9.399, 20.947], [1.561, 6.355, 19.042], [5.999, 6.623, 24.182], [5.993, 5.372, 22.596], [5.754, 5.241, 20.535], [8.515, 4.818, 18.597], [2.776, 5.815, 15.16], [4.249, 0.08, 24.553], [4.069, 6.498, 20.389], [6.0, 8.096, 22.794], [4.156, 3.959, 20.907], [9.486, 5.373, 22.596], [7.874, 2.888, 19.178], [9.348, 0.174, 20.444], [9.498, 2.848, 22.794], [2.499, 1.374, 24.18], [0.654, 8.23, 18.873], [4.248, 5.33, 24.552], [9.758, 7.262, 19.978], [7.685, 4.334, 20.948], [0.642, 4.437, 20.878], [8.424, 8.136, 14.525], [0.086, 9.382, 15.523], [7.711, 1.21, 15.85], [9.694, 2.032, 19.536], [6.104, 8.559, 15.428], [3.966, 0.37, 14.923], [1.417, 5.347, 17.0], [7.062, 4.139, 13.863], [7.135, 1.959, 17.693], [4.564, 1.245, 20.176], [4.855, 6.739, 14.812], [7.761, 7.129, 16.738], [1.105, 6.599, 13.164], [6.393, 6.677, 19.356], [2.957, 1.071, 15.899], [3.848, 1.728, 17.011], [8.725, 4.671, 12.709], [0.568, 1.511, 17.89], [8.254, 9.568, 16.399], [7.545, 8.344, 15.832], [2.035, 10.493, 16.502], [2.087, 2.132, 15.261]]}, "structure_after_r2SCAN": {"cell_angstrom": [10.5, 10.5, 30.0], "elements": "Si O O O O O O Si O Si O O Si O Si Si O O O O O O O Si O Si Si Si O Si O O Si O Si O O O Si Si O O O O O O Si Si O O O O O O Si Si O O O O O Si Si O O O O Si O Si O Si O Hf Hf O Hf Hf Hf O O Hf Hf O O Hf Hf O Hf O O O O O O O Hf O Hf Hf O O O Hf O O O O O O Hf O O Hf O O O Hf O O O Hf O O O Hf O Hf O O O O O O O Hf Hf O Hf Hf O O O O O Tb Tb O O O Tb Tb O O Tb O O O P O O Tb O P O O", "tags": "0001010101010001011001101010100111000001011010011110001100101100101111101222212122212212112121222111122122112211111112222221122111212121122121111111111111111111111111", "positions_angstrom": [[4.192, 7.309, 6.513], [10.113, 2.678, 7.189], [5.676, 0.878, 5.391], [4.372, 4.686, 12.438], [7.445, 2.252, 6.896], [3.934, 7.211, 12.724], [2.158, 2.069, 6.667], [5.849, 9.652, 11.413], [2.629, 6.923, 6.285], [1.395, 5.304, 13.894], [1.363, 6.406, 8.613], [2.482, 5.857, 10.895], [7.486, 5.762, 8.847], [6.693, 7.176, 8.734], [5.198, 10.013, 6.21], [8.22, 0.33, 10.013], [8.448, 8.192, 6.646], [7.805, 5.064, 10.27], [6.798, 8.798, 12.425], [10.499, 6.681, 6.246], [5.989, 3.708, 5.523], [3.265, 2.964, 10.82], [0.698, 7.798, 10.874], [3.377, 1.341, 7.463], [10.313, 1.839, 13.18], [1.363, 6.176, 6.986], [10.172, 1.694, 11.6], [5.959, 2.256, 6.273], [4.727, 10.416, 12.327], [1.162, 3.162, 7.349], [6.44, 9.789, 7.231], [8.952, 7.366, 12.146], [1.095, 6.352, 10.208], [9.282, 0.371, 11.229], [8.837, 1.728, 7.493], [5.156, 6.067, 6.153], [8.263, 9.516, 9.049], [6.666, 4.734, 7.893], [5.213, 7.354, 9.351], [9.104, 4.554, 11.169], [4.788, 8.552, 5.607], [3.733, 2.278, 13.24], [4.929, 6.124, 10.333], [4.737, 2.256, 7.373], [6.735, 0.322, 10.693], [1.644, 3.34, 8.904], [6.424, 5.077, 6.299], [4.605, 0.969, 13.538], [6.028, 1.528, 14.026], [1.872, 4.096, 12.904], [4.517, 6.467, 17.168], [8.926, 6.031, 8.164], [8.643, 1.626, 9.101], [3.774, 10.405, 6.879], [3.249, 3.486, 12.331], [7.597, 7.508, 13.005], [4.245, 7.67, 8.11], [7.83, 5.786, 5.798], [5.187, 8.699, 10.293], [1.404, 4.589, 6.662], [0.161, 9.024, 13.368], [0.036, 7.782, 12.372], [8.938, 6.659, 6.653], [8.978, 0.225, 6.881], [9.482, 2.998, 10.949], [2.813, 1.052, 8.96], [10.416, 5.34, 10.63], [2.176, 2.191, 9.916], [1.116, 1.501, 10.888], [3.912, 6.102, 11.604], [6.589, 6.306, 13.347], [8.029, 9.513, 7.439], [7.135, 1.006, 20.271], [9.151, 0.997, 24.015], [3.904, 8.83, 22.914], [0.405, 7.391, 24.438], [5.652, 0.995, 24.016], [10.153, 2.723, 14.942], [9.151, 6.246, 24.014], [4.011, 8.9, 20.832], [2.153, 7.713, 22.622], [7.401, 8.833, 22.917], [2.153, 6.243, 24.011], [2.499, 3.845, 18.441], [0.399, 4.95, 24.381], [0.402, 3.579, 22.912], [9.115, 5.055, 20.19], [7.397, 4.953, 24.387], [2.385, 10.09, 20.274], [0.441, 9.315, 20.759], [7.404, 2.145, 24.441], [9.822, 9.729, 18.52], [5.653, 2.465, 22.626], [2.326, 8.611, 18.876], [7.404, 7.394, 24.442], [3.902, 7.391, 24.44], [7.401, 3.583, 22.915], [0.237, 4.685, 14.838], [6.344, 5.369, 17.375], [5.75, 10.025, 20.271], [5.881, 4.816, 15.544], [2.153, 2.463, 22.62], [3.9, 2.142, 24.44], [4.227, 7.556, 18.809], [7.398, -0.296, 24.39], [9.14, -0.256, 22.43], [5.428, 9.062, 18.591], [5.495, 3.69, 18.684], [0.405, 2.141, 24.439], [2.148, -0.261, 22.429], [2.147, 4.815, 20.191], [0.03, 3.295, 16.982], [8.193, 2.946, 15.027], [3.739, 2.31, 18.762], [9.7, 0.843, 15.828], [0.269, 7.44, 16.856], [1.941, 1.232, 19.243], [0.403, 8.829, 22.913], [9.151, 7.718, 22.626], [5.648, -0.258, 22.43], [0.399, -0.3, 24.382], [3.902, 3.58, 22.913], [2.149, 4.989, 22.428], [7.514, 9.045, 20.782], [1.249, 6.062, 18.965], [5.653, 6.243, 24.014], [5.646, 4.992, 22.428], [5.414, 4.901, 20.372], [8.145, 4.49, 18.432], [2.537, 5.683, 15.005], [3.903, -0.3, 24.385], [3.731, 6.122, 20.248], [5.654, 7.716, 22.626], [3.821, 3.571, 20.742], [9.14, 4.993, 22.429], [7.517, 2.549, 19.013], [9.008, -0.155, 20.272], [9.152, 2.467, 22.626], [2.153, 0.994, 24.013], [0.309, 7.91, 18.759], [3.902, 4.949, 24.384], [9.396, 6.89, 19.81], [7.342, 3.964, 20.787], [0.305, 4.06, 20.724], [8.241, 7.912, 14.529], [-0.165, 9.189, 15.452], [7.418, 0.971, 15.65], [9.343, 1.723, 19.4], [5.896, 8.383, 15.368], [3.682, 0.277, 14.755], [1.224, 5.129, 16.866], [6.856, 4.024, 13.672], [6.793, 1.647, 17.517], [4.234, 0.859, 20.045], [4.63, 6.574, 14.691], [7.473, 6.918, 16.717], [0.802, 6.56, 13.139], [6.056, 6.362, 19.247], [2.694, 0.884, 15.811], [3.61, 1.415, 16.961], [8.661, 4.608, 12.701], [0.283, 1.324, 17.768], [8.021, 9.361, 16.387], [7.319, 8.142, 15.812], [1.783, 10.26, 16.333], [1.822, 2.025, 15.334]]}, "notes_on_the_results": {"known_limit": "Where our DFT code holds a lanthanide's 4f shell in the core, it uses pslibrary's PAW files with an added f projector. That projector was set by agreement with VASP, so a repeat in VASP isn't wholly independent. "}, "run_times": ["melt and quench of 2 cells with the learned potential PET-MAD, 64 runs (166 atoms): 2,420 to 5,360 s each on 4 vCPUs (AMD EPYC, Intel Xeon).", "r²SCAN relaxation in our DFT code, 128 runs (166 atoms): 146 to 1,028 s each on 16 vCPUs (AMD EPYC, Intel Xeon).", "HSE06 single point in our DFT code, 4 runs (166 atoms): 544 to 955 s each on 16 vCPUs (AMD EPYC, Intel Xeon)."]}